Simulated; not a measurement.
{"material": "amorphous Zr₅₄Y₂₆Mg₁₁Nb₉ oxide", "family": "amorphous high-κ oxides", "design": {"base": "Zr", "second": "Y", "second_percent": 26, "third": "Nb", "third_percent": 9, "fourth": "Mg", "fourth_percent": 11, "nitrogen": 0}, "nominal_atomic_percent": {"Mg": 3.92, "Nb": 3.21, "O": 64.35, "Y": 9.27, "Zr": 19.25}, "method": "One cell of this glass, which learned potentials quenched from the melt and DFT then relaxed. One cell's values scatter about the glass's. Springs kept the hot anions from pairing. So fast a quench leaves more disorder than a real glass has, and the composition may really crystallise or unmix. VASP then calculated the cells in r²SCAN+rVV10 at one k-point, without spin. A cell counts as relaxed if no force is over 0.15 eV/Å. A learned potential proposes how the ions follow a strain or a field, and directions in which it slides are pinned. That can leave one cell's modulus a fifth too high. The moduli are Voigt's averages, an upper bound. Neighbours are counted within 1.32 times the cation's usual distance to its three nearest anions, and their means are over the cations. The mean bond length averages each kind of bond's median. The formation energy is from the elements' crystals and molecules, whose runs had their own cutoff and k-meshes, with no correction. The electrons' responses are plain r²SCAN's. The spectrum is of independent electrons on a finer mesh, with the empty bands raised by HSE06's shift. Tauc's line is fitted where α is 30,000 to 200,000 per cm, and no gap is given where it ends well below the cells' lowest transitions. The index is at 633 nm, from ε∞ in a finite field, with that spectrum's dispersion.", "check_against_measurements": {"summary": "Against measurements on dense films and bulk glasses of oxides and oxynitrides, this method's mean error, and its root-mean-square error in a change, were: density 1% low and 5% (45 cases); Young's modulus 18% low and 21% (29 cases); index 1% high and 3% (34 cases); dielectric constant κ 3% low and 37% (76 cases); Tauc gap 13% low and 23% (31 cases, and 1 with no value). Over amorphous materials of all sorts, they were 1% high and 2% for 50 bond lengths, and 1% high and 13% for 53 coordination numbers. No formation energy or thermal conductivity was compared.", "properties": {"density": {"bar": "met", "least_change_taken_as_resolved": "12%"}, "Young's modulus": {"bar": "missed, with an error in a change of 21% (23% among films), against a bar of 11% and 64% for predicting no change", "least_change_taken_as_resolved": "26%"}, "refractive index": {"bar": "missed, with an error in a change of 4.1% among films, against a bar of 3.5% and 19% for predicting no change", "least_change_taken_as_resolved": "7%"}, "dielectric constant κ": {"bar": "missed, with an error in a change of 37% (45% among films), against a bar of 15% and 90% for predicting no change", "least_change_taken_as_resolved": "57%"}, "Tauc gap": {"bar": "missed, with an error in a change of 23%, against a bar of 9% and 39% for predicting no change", "least_change_taken_as_resolved": "26%"}, "mean bond length": {"bar": "missed, with an error in a change of 2.7% among films, against a bar of 2% and 22% for predicting no change", "least_change_taken_as_resolved": "4%"}, "mean coordination number": {"bar": "missed, with an error in a change of 13% (15% among films), against a bar of 10% and 69% for predicting no change", "least_change_taken_as_resolved": "17%"}}}, "known_limit": "In the comparison with measurements, five of nine films with much La or Zr had a calculated κ of 1.6 to 1.8 times the measured one, though two of LaLuO₃ had a third too little. So a rise in κ that comes from adding either may not be real.", "atoms_in_the_cell": {"Mg": 4, "Nb": 3, "O": 63, "Y": 9, "Zr": 19}, "density_g_per_cm3": 5.336, "youngs_modulus_gpa": 128.378, "mean_coordination": 6.4, "mean_bond_length_angstrom": 2.158, "formation_energy_ev_per_atom": -3.605, "static_dielectric_constant": 28.358, "refractive_index": 2.131, "tauc_gap_ev": 4.933, "bulk_modulus_gpa": 126.171, "shear_modulus_gpa": 48.247, "electronic_dielectric_constant": 4.386, "hse06_gap_between_levels_at_gamma_ev": 4.718, "failures": [], "structure_from_the_learned_potential": {"cubic_cell_side_angstrom": 10.707, "positions_angstrom": {"Mg": [[2.738, 6.29, 1.548], [0.212, 1.422, 2.121], [6.484, 2.552, 7.491], [7.307, 2.106, 4.894]], "Nb": [[9.726, 4.848, 1.433], [9.753, 10.312, 10.427], [4.578, 4.201, 9.815]], "O": [[2.48, 5.009, 6.676], [3.578, 2.171, 10.116], [9.237, 0.942, 1.215], [5.536, 2.699, 5.558], [6.245, 5.632, 6.819], [4.373, 2.506, 2.686], [7.96, 6.764, 8.964], [2.681, 4.638, 9.41], [9.272, 6.915, 1.149], [4.669, 10.594, 10.471], [6.043, 3.407, 0.166], [5.761, 1.108, 8.517], [6.114, 9.335, 7.902], [1.289, 7.511, 6.861], [6.66, 0.961, 0.929], [3.144, 9.666, 8.6], [0.103, 6.306, 9.113], [8.303, 0.822, 9.539], [4.859, 3.605, 8.068], [7.63, 7.168, 3.994], [7.982, 3.948, 4.995], [2.472, 10.075, 0.857], [2.492, 5.446, 3.414], [0.391, 4.487, 5.242], [5.745, 8.274, 10.139], [2.361, 7.245, 10.253], [3.749, 10.701, 3.081], [10.537, 8.364, 4.45], [9.027, 1.462, 3.809], [7.769, 7.829, 6.609], [5.438, 5.482, 4.135], [2.825, 2.851, 4.779], [8.037, 3.241, 8.632], [1.234, 7.585, 2.127], [9.983, 3.341, 0.015], [10.649, 1.92, 5.702], [1.974, 2.037, 1.378], [9.726, 5.62, 3.3], [0.03, 8.905, 9.478], [0.285, 3.373, 2.612], [2.193, 2.003, 7.866], [6.289, 6.286, 1.643], [5.326, 8.636, 5.263], [0.914, 0.096, 3.463], [3.748, 4.57, 1.246], [8.508, 9.736, 4.11], [7.377, 8.888, 1.989], [0.162, 0.894, 9.583], [3.888, 0.37, 6.286], [4.006, 7.138, 7.747], [7.735, 1.229, 6.54], [8.182, 3.52, 2.089], [2.701, 8.222, 4.45], [8.308, 5.047, 0.012], [9.813, 10.093, 6.788], [10.239, 9.297, 1.307], [0.728, 5.397, 0.891], [0.05, 3.553, 8.045], [8.207, 9.13, 10.131], [9.29, 5.756, 6.866], [3.868, 8.001, 1.765], [6.318, 0.663, 3.981], [5.485, 5.798, 9.622]], "Y": [[5.463, 7.583, 3.327], [3.462, 8.858, 6.413], [1.37, 2.837, 9.891], [7.02, 9.801, 5.933], [9.844, 7.946, 7.594], [1.139, 6.56, 4.722], [5.909, 4.284, 2.272], [9.527, 1.541, 7.752], [4.523, 4.614, 5.908]], "Zr": [[4.346, 1.32, 4.568], [0.39, 7.524, 0.245], [3.775, 1.051, 1.202], [2.527, 3.615, 2.753], [9.769, 3.47, 4.223], [2.171, 6.308, 8.284], [3.71, 8.767, 10.496], [7.664, 0.179, 2.484], [9.239, 4.91, 8.738], [3.78, 0.854, 8.443], [7.962, 2.598, 0.096], [7.736, 5.941, 5.563], [7.34, 7.12, 0.23], [1.442, 3.22, 6.446], [6.545, 10.331, 9.678], [2.181, 9.267, 2.818], [9.153, 7.957, 3.023], [10.169, 10.624, 4.873], [6.134, 7.279, 8.066]]}}, "structure_relaxed_by_dft": {"cubic_cell_side_angstrom": 10.682, "positions_angstrom": {"Mg": [[2.726, 6.274, 1.542], [0.226, 1.412, 2.096], [6.476, 2.567, 7.474], [7.279, 2.096, 4.883]], "Nb": [[9.709, 4.835, 1.413], [9.734, 10.285, 10.395], [4.583, 4.2, 9.83]], "O": [[2.46, 5.013, 6.642], [3.584, 2.186, 10.091], [9.206, 0.932, 1.216], [5.517, 2.698, 5.548], [6.246, 5.603, 6.831], [4.375, 2.512, 2.686], [7.958, 6.748, 8.942], [2.69, 4.636, 9.383], [9.254, 6.879, 1.119], [4.642, 10.573, 10.413], [6.033, 3.397, 0.199], [5.754, 1.14, 8.511], [6.08, 9.337, 7.882], [1.295, 7.51, 6.851], [6.605, 0.948, 0.933], [3.098, 9.641, 8.577], [0.102, 6.286, 9.095], [8.29, 0.834, 9.523], [4.859, 3.625, 8.069], [7.606, 7.168, 3.968], [7.937, 3.944, 4.97], [2.472, 10.052, 0.846], [2.524, 5.44, 3.411], [0.372, 4.477, 5.21], [5.738, 8.269, 10.115], [2.352, 7.213, 10.245], [3.754, 10.669, 3.065], [10.485, 8.327, 4.481], [8.97, 1.459, 3.805], [7.738, 7.819, 6.592], [5.47, 5.475, 4.166], [2.796, 2.825, 4.761], [8.025, 3.238, 8.607], [1.212, 7.556, 2.143], [9.967, 3.308, 0.029], [10.609, 1.917, 5.682], [1.984, 2.025, 1.373], [9.688, 5.609, 3.275], [0.053, 8.887, 9.453], [0.294, 3.353, 2.604], [2.194, 2.006, 7.841], [6.272, 6.25, 1.659], [5.316, 8.56, 5.284], [0.899, 0.087, 3.455], [3.743, 4.559, 1.223], [8.478, 9.704, 4.083], [7.363, 8.85, 1.941], [0.169, 0.901, 9.571], [3.903, 0.352, 6.275], [4.003, 7.115, 7.763], [7.712, 1.227, 6.525], [8.189, 3.516, 2.115], [2.698, 8.213, 4.438], [8.281, 4.999, 0.01], [9.784, 10.085, 6.784], [10.215, 9.27, 1.309], [0.754, 5.354, 0.885], [0.054, 3.552, 8.024], [8.206, 9.107, 10.052], [9.272, 5.752, 6.825], [3.851, 7.982, 1.754], [6.29, 0.641, 3.985], [5.516, 5.796, 9.648]], "Y": [[5.437, 7.564, 3.323], [3.446, 8.826, 6.415], [1.375, 2.853, 9.869], [6.985, 9.788, 5.914], [9.82, 7.947, 7.565], [1.145, 6.544, 4.725], [5.928, 4.259, 2.325], [9.512, 1.547, 7.733], [4.515, 4.611, 5.928]], "Zr": [[4.331, 1.32, 4.555], [0.387, 7.502, 0.243], [3.798, 1.056, 1.19], [2.516, 3.609, 2.746], [9.719, 3.459, 4.188], [2.154, 6.292, 8.273], [3.702, 8.741, 10.451], [7.636, 0.162, 2.474], [9.208, 4.918, 8.691], [3.772, 0.849, 8.414], [7.956, 2.601, 0.092], [7.697, 5.936, 5.526], [7.296, 7.095, 0.232], [1.423, 3.22, 6.415], [6.534, 10.328, 9.654], [2.187, 9.251, 2.8], [9.149, 7.93, 3.008], [10.127, 10.612, 4.863], [6.131, 7.272, 8.039]]}}, "run_times": ["melt and quench on the learned potential PET-MAD-S 1.6 (with VASP's single points, to correct its pressure), 6 runs (98 to 102 atoms): 4,869 to 6,818 s each on 4 vCPUs (AMD EPYC, Intel Xeon).", "r²SCAN+rVV10 relaxation in VASP, 6 runs (98 to 102 atoms): 230 to 1,681 s each on 16 vCPUs (AMD EPYC, Intel Xeon).", "r²SCAN response to a field in VASP, 4 runs (98 atoms): 1,162 to 2,359 s each on 16 vCPUs (AMD EPYC, Intel Xeon).", "r²SCAN+rVV10 force constants in VASP, 4 runs (98 atoms): 422 to 754 s each on 16 vCPUs (AMD EPYC, Intel Xeon).", "r²SCAN+rVV10 elastic constants in VASP, 6 runs (98 to 102 atoms): 835 to 1,465 s each on 16 vCPUs (AMD EPYC).", "HSE06 levels in VASP, 4 runs (98 atoms): 310 to 401 s each on 16 vCPUs (AMD EPYC).", "r²SCAN optical spectrum in VASP, 4 runs (98 atoms): 785 to 1,241 s each on 16 vCPUs (AMD EPYC)."]}